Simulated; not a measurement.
{"formula": "TiFe2Pt", "space_group": "P4/mmm", "property": "band gap", "method": {"name": "HSE06, without phonons or spin–orbit coupling", "program": "dft", "known_error": "In our tests HSE06 closed several narrow gaps, of up to 0.3 eV, and an optical one of 0.75 eV. A zero can also be false where the real crystal has a lower symmetry."}, "notes": ["The remaining notes are on the crystal's structure and ground state.", "r²SCAN puts the magnetic metals Cr, Fe and Co too low in energy beside many of their compounds, so one that has been made can seem unstable, most of all where that element is among its competing phases.", "r²SCAN can give a metal moments that are too large, or that the real one lacks, and can choose the wrong order."], "values": {"band_gap_eV": 0.0}, "structure": {"cell": {"a": 3.794, "c": 3.767}, "sites": [["Ti", "1a", 0, 0, 0], ["Fe", "2e", 0, 0.5, 0.5], ["Pt", "1c", 0.5, 0.5, 0]], "relaxed_in": "r²SCAN", "starting_structure": "a calculated one from the Alexandria database"}, "ground_state": {"method": "r²SCAN", "program": "dft", "energy_above_hull_meV_per_atom": 80, "band_gap_eV": 0.0, "band_gap_with_spin_orbit_eV": 0.0, "magnetic_order": "ferrimagnetic"}, "notes_on_the_results": {"notes": ["Neither spin has a gap at the Fermi level in HSE06."]}, "run_times": {"this_property": ["HSE06 single point with band energies (4 atoms, 250 k-points, bands at 5 k-points, spin-polarised): 18 s on 16 vCPUs (AMD EPYC).", "HSE06 single point (4 atoms, 250 k-points, spin-polarised): 14 s on 16 vCPUs (AMD EPYC).", "Together these used 8.5 vCPU-minutes."]}}